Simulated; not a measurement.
{"material": "amorphous SiO₂/largely crystalline HfO₂ with an oxide layer of 75% Sn and 25% Mo", "family": "dipole layers between amorphous silica and largely crystalline hafnia", "design": {"dopant": "Sn", "codopant": "Mo", "share": 25}, "added_cations_1e14_per_cm2": {"Mo": 1.81, "Sn": 5.44}, "method": "Learned potentials made this structure. NEP89 quenched the two films, and PET-MAD relaxed them, and then, with every mass set to 25 u, melted the middle of the stack at 5000 K, held it at 3200 K for 4.5 ps, cooled it to 1400 K in 9 ps and then to 100 K, and relaxed it. r²SCAN at 500 eV (PAW, Γ point, dipole correction) then relaxed it for up to 12 steps, towards 0.12 eV/Å. Atoms tagged 0 stayed where the potentials put them, and those tagged 2 moved as one body. The undoped stacks' and crystalline oxides' values were calculated beforehand in the DFT code, with the same PAW files. A threshold shift is the vacuum step of a blank, which is the same stack with a layer of HfO₂, less this stack's.", "check_against_measurements": "This method missed its check: for six elements, differences between mean shifts were 0.32 V off, where 0.25 was allowed and predicting no change gives 0.44. That supports a large change's direction, and not its size. The other quantities are unchecked. No measured shift was compared for Mo. No measured shift was compared for Sn.", "limits": "There is no silicon channel, gate metal or fixed charge, and the layer was put at the interface by hand. The potentials have no explicit long-range electrostatics. PET-MAD's energies favour large dipoles more than r²SCAN's do, so it probably exaggerates differences between layers. The slab's free faces can set its gap. The melt's height is fixed by an assumed volume for each oxide, which the added thickness mostly repeats.", "note": "This is one small glass. Its step scatters from glass to glass by 0.6 to 1.2 V, depending on the layer, so only the mean of many is a prediction. A state's shares are as the DFT code divides it among the atoms, and another division would give other shares.", "zero_of_the_shifts": "The blank only adds HfO₂ to HfO₂, which should shift nothing, yet its vacuum step lies 0.26 ± 0.05 V from that of the stack with no layer, for an unknown cause. So the zero of these shifts is unsure by about that much, and those from the blank were mostly more negative than the measured ones. This layer's mean shift is negative from the blank and positive from the stack with no layer, so the calculation doesn't show which way it moves a threshold.", "threshold_shift_of_all_cells_V": {"mean": -0.128, "standard_error": 0.074, "cells": 120, "mean_from_the_stack_with_no_layer": 0.146}, "r2SCAN": {"vacuum_step_hafnia_less_silica_eV": -1.139, "slab_gap_eV": 2.628, "highest_filled_state_shares": {"O": 0.95, "Si": 0.0, "Hf": 0.04, "Sn": 0.01, "Mo": 0.0}, "lowest_empty_state_shares": {"O": 0.44, "Si": 0.01, "Hf": 0.03, "Sn": 0.11, "Mo": 0.41}, "threshold_shift_V": -0.151, "largest_force_left_eV_per_angstrom": 0.11, "dopants": {"Mo": {"effective_coordination_number": 4.05, "oxygen_bond_angstrom": 1.801, "share_of_its_oxygens_on_Si": 0.0, "share_of_its_oxygens_on_Hf": 0.56}, "Sn": {"effective_coordination_number": 4.6, "oxygen_bond_angstrom": 2.005, "share_of_its_oxygens_on_Si": 0.4, "share_of_its_oxygens_on_Hf": 0.4}}, "Si_O_Si_bridges": 43, "oxygens_on_one_Si": 10, "O_O_bonds": 0}, "structure_from_the_learned_potentials": {"cell_angstrom": [10.5, 10.5, 30.0], "elements": "O O O Si O Si Si Si Si O O O Si O O Si O O Si O Si O O Si O Si O Si O Si O O O O O Si O O Si O Si O O O O O O Si O O O O O O O Si O Si Si Si Si O Si O O O O O Si O O O O Hf O Hf Hf O O O O O O O O O Hf Hf O O O Hf O Hf O O O O Hf O Hf O O O Hf O Hf Hf O O O O Hf Hf Hf O Hf Hf O Hf O O O Hf Hf Hf O O O Hf O Hf O O O O O O O O Hf O O O O Sn O O O Sn Sn O Sn Mo O Sn O O O Mo O O Sn O O O O O O O", "tags": "10100111100101111100001100001000111111010101001000010001111010110101010022122122122221112121112222212211211121221221111211112212122111212111122211111111111111111111111111", "positions_angstrom": [[2.432, 5.223, 10.558], [8.64, 5.703, 7.736], [2.18, 9.751, 9.288], [5.654, 4.928, 6.926], [6.681, 10.021, 9.036], [5.34, 0.263, 8.66], [0.066, 5.594, 13.767], [4.492, 7.865, 11.6], [1.403, 4.691, 9.433], [6.353, 4.644, 8.373], [8.553, 8.902, 7.618], [1.007, 4.463, 14.444], [1.719, 0.686, 8.717], [8.443, 9.416, 12.183], [0.934, 6.737, 12.927], [9.756, 10.093, 11.431], [4.438, 9.647, 7.894], [10.054, 1.229, 11.592], [2.967, 1.622, 6.148], [2.766, 3.223, 5.837], [8.082, 9.222, 9.115], [2.188, 3.916, 8.206], [7.683, 7.98, 10.059], [0.646, 2.349, 11.057], [8.873, 7.211, 5.589], [7.969, 4.474, 8.583], [9.904, 9.843, 5.577], [2.728, 4.519, 6.791], [3.802, 6.756, 16.046], [0.227, 0.651, 6.118], [0.451, 7.987, 6.958], [4.494, 1.259, 5.655], [9.522, 4.888, 12.672], [9.35, 9.954, 9.853], [8.249, 4.731, 10.19], [3.417, 8.811, 8.855], [1.587, 1.567, 10.022], [5.903, 8.579, 12.049], [8.563, 2.838, 6.195], [1.538, 2.901, 12.293], [8.208, 5.837, 6.165], [4.568, 0.508, 10.06], [2.876, 1.287, 7.742], [4.042, 3.613, 13.175], [8.455, 3.114, 7.809], [5.592, 3.574, 6.061], [4.49, 2.997, 10.515], [9.53, 8.482, 6.404], [0.432, 0.506, 7.734], [6.58, 5.996, 6.118], [1.726, 0.815, 5.456], [4.289, 8.165, 10.039], [4.114, 5.325, 7.052], [0.811, 6.047, 8.745], [7.326, 1.817, 5.78], [1.528, 8.263, 12.844], [2.431, 2.173, 14.754], [2.784, 2.443, 13.238], [7.451, 8.198, 11.666], [1.43, 6.865, 7.493], [4.619, 1.546, 11.269], [1.761, 5.754, 6.342], [8.164, 5.176, 11.796], [0.302, 3.694, 10.153], [8.563, 4.352, 5.509], [3.092, 8.248, 12.328], [5.712, 1.647, 7.893], [7.878, 6.732, 12.178], [5.797, 2.002, 6.322], [0.564, 9.238, 11.929], [2.737, 7.598, 8.123], [9.898, 2.016, 5.814], [8.185, 3.155, 22.731], [9.659, 10.154, 24.115], [1.364, 1.452, 17.08], [9.66, 3.154, 24.115], [1.821, 8.404, 23.012], [4.431, 1.298, 17.49], [0.454, 4.902, 24.483], [2.934, 6.654, 22.728], [6.474, 1.347, 20.834], [5.655, 6.656, 22.534], [8.513, 1.405, 24.544], [3.262, 4.904, 24.542], [8.183, 6.657, 22.732], [1.085, 5.098, 17.183], [2.513, 4.879, 18.871], [0.213, 10.126, 17.123], [0.454, 8.405, 24.486], [4.451, 9.851, 15.239], [5.654, 10.154, 22.534], [0.06, 10.367, 20.451], [1.696, 4.949, 20.821], [5.732, 3.129, 20.275], [0.408, 3.153, 22.527], [5.702, 1.404, 24.491], [2.936, 3.154, 22.727], [8.514, 8.406, 24.544], [4.408, 3.153, 24.118], [1.483, 10.185, 18.844], [7.072, 1.405, 23.019], [3.261, 1.405, 24.541], [6.214, 8.04, 16.32], [4.398, 5.976, 18.799], [7.073, 4.905, 23.018], [4.055, 8.786, 17.645], [0.154, 6.631, 20.392], [2.79, 8.6, 19.322], [0.405, 10.153, 22.529], [3.819, 3.18, 19.676], [0.406, 6.655, 22.529], [8.515, 4.907, 24.543], [5.739, 6.716, 20.348], [7.07, 8.406, 23.021], [1.824, 4.902, 23.012], [1.608, 1.399, 20.806], [0.063, 3.213, 20.523], [8.348, 8.484, 18.745], [6.501, 4.898, 20.859], [4.405, 10.154, 24.119], [9.885, 0.392, 15.342], [3.217, 3.776, 17.099], [1.78, 6.804, 19.048], [5.511, 10.189, 16.889], [1.822, 1.405, 23.012], [9.659, 6.655, 24.115], [4.366, 8.206, 20.481], [5.703, 4.904, 24.488], [9.513, 1.548, 20.612], [4.406, 6.653, 24.118], [5.658, 3.153, 22.534], [2.635, 1.563, 18.892], [6.373, 3.217, 18.432], [9.56, 6.711, 18.586], [3.261, 8.404, 24.54], [1.549, 8.523, 20.935], [0.454, 1.405, 24.483], [9.606, 4.924, 20.568], [6.59, 9.76, 18.636], [3.839, 0.103, 19.784], [5.627, 10.021, 20.411], [2.933, 10.154, 22.728], [8.182, 10.155, 22.731], [5.702, 8.404, 24.493], [1.4, 8.394, 16.911], [10.473, 6.787, 16.802], [7.297, 0.663, 16.332], [6.905, 8.357, 20.87], [6.021, 1.475, 12.079], [4.052, 4.646, 11.417], [5.109, 3.179, 16.958], [3.458, 1.228, 12.378], [3.046, 8.592, 15.701], [8.584, 1.58, 15.471], [9.546, 8.474, 20.402], [1.38, 3.314, 16.082], [1.632, 8.868, 14.343], [6.034, 2.699, 15.304], [6.689, 7.059, 18.59], [5.346, 6.73, 17.097], [9.452, 2.862, 16.297], [6.842, 4.38, 12.342], [6.267, 2.871, 13.404], [9.801, 6.359, 14.994], [1.285, 3.193, 18.918], [9.319, 8.538, 16.901], [5.905, 5.19, 16.5], [4.849, 6.307, 11.884], [9.438, 10.32, 18.62], [8.164, 2.128, 13.833]]}, "structure_after_r2SCAN": {"cell_angstrom": [10.5, 10.5, 30.0], "elements": "O O O Si O Si Si Si Si O O O Si O O Si O O Si O Si O O Si O Si O Si O Si O O O O O Si O O Si O Si O O O O O O Si O O O O O O O Si O Si Si Si Si O Si O O O O O Si O O O O Hf O Hf Hf O O O O O O O O O Hf Hf O O O Hf O Hf O O O O Hf O Hf O O O Hf O Hf Hf O O O O Hf Hf Hf O Hf Hf O Hf O O O Hf Hf Hf O O O Hf O Hf O O O O O O O O Hf O O O O Sn O O O Sn Sn O Sn Mo O Sn O O O Mo O O Sn O O O O O O O", "tags": "10100111100101111100001100001000111111010101001000010001111010110101010022122122122221112121112222212211211121221221111211112212122111212111122211111111111111111111111111", "positions_angstrom": [[2.399, 5.218, 10.562], [8.64, 5.703, 7.736], [2.19, 9.754, 9.276], [5.654, 4.928, 6.926], [6.681, 10.021, 9.036], [5.342, 0.262, 8.652], [0.012, 5.679, 13.7], [4.494, 7.888, 11.554], [1.388, 4.687, 9.422], [6.353, 4.644, 8.373], [8.553, 8.902, 7.618], [0.968, 4.56, 14.371], [1.719, 0.686, 8.717], [8.435, 9.443, 12.168], [0.88, 6.781, 12.822], [9.736, 10.123, 11.403], [4.44, 9.66, 7.862], [10.017, 1.254, 11.574], [2.967, 1.622, 6.148], [2.766, 3.223, 5.837], [8.082, 9.222, 9.115], [2.188, 3.916, 8.206], [7.683, 7.986, 10.064], [0.615, 2.36, 11.036], [8.873, 7.211, 5.589], [7.969, 4.474, 8.583], [9.904, 9.843, 5.577], [2.728, 4.519, 6.791], [3.707, 6.887, 15.933], [0.227, 0.651, 6.118], [0.451, 7.987, 6.958], [4.494, 1.259, 5.655], [9.477, 4.918, 12.647], [9.333, 9.981, 9.832], [8.246, 4.751, 10.181], [3.425, 8.823, 8.823], [1.568, 1.559, 10.024], [5.889, 8.604, 12.044], [8.563, 2.838, 6.195], [1.491, 2.927, 12.268], [8.208, 5.837, 6.165], [4.554, 0.519, 10.04], [2.876, 1.287, 7.742], [4.001, 3.678, 13.126], [8.455, 3.114, 7.809], [5.592, 3.574, 6.061], [4.469, 3.016, 10.468], [9.53, 8.482, 6.404], [0.432, 0.506, 7.734], [6.58, 5.996, 6.118], [1.726, 0.815, 5.456], [4.321, 8.206, 9.999], [4.114, 5.325, 7.052], [0.811, 6.047, 8.745], [7.326, 1.817, 5.78], [1.503, 8.289, 12.747], [2.407, 2.294, 14.731], [2.75, 2.507, 13.207], [7.438, 8.225, 11.666], [1.43, 6.865, 7.493], [4.584, 1.571, 11.234], [1.761, 5.754, 6.342], [8.128, 5.213, 11.773], [0.276, 3.691, 10.116], [8.563, 4.352, 5.509], [3.077, 8.233, 12.265], [5.712, 1.647, 7.893], [7.85, 6.761, 12.185], [5.797, 2.002, 6.322], [0.557, 9.27, 11.835], [2.737, 7.598, 8.123], [9.898, 2.016, 5.814], [8.045, 3.371, 22.624], [9.519, 10.37, 24.009], [1.258, 1.626, 17.002], [9.521, 3.37, 24.009], [1.682, 8.62, 22.906], [4.339, 1.486, 17.376], [0.315, 5.118, 24.376], [2.795, 6.87, 22.621], [6.348, 1.558, 20.725], [5.516, 6.872, 22.427], [8.374, 1.622, 24.437], [3.122, 5.12, 24.435], [8.043, 6.874, 22.625], [1.009, 5.295, 17.083], [2.412, 5.088, 18.762], [0.125, 10.289, 17.026], [0.314, 8.621, 24.379], [4.332, 10.024, 15.144], [5.514, 10.371, 22.428], [-0.057, 10.563, 20.34], [1.58, 5.156, 20.707], [5.618, 3.344, 20.175], [0.268, 3.37, 22.421], [5.563, 1.62, 24.384], [2.797, 3.371, 22.62], [8.374, 8.623, 24.438], [4.268, 3.369, 24.011], [1.371, 10.366, 18.742], [6.932, 1.622, 22.913], [3.121, 1.621, 24.434], [6.121, 8.214, 16.209], [4.303, 6.172, 18.701], [6.933, 5.122, 22.911], [3.97, 8.93, 17.538], [0.042, 6.824, 20.285], [2.691, 8.804, 19.231], [0.266, 10.369, 22.422], [3.712, 3.377, 19.586], [0.266, 6.871, 22.422], [8.375, 5.123, 24.436], [5.634, 6.929, 20.238], [6.93, 8.622, 22.914], [1.684, 5.119, 22.906], [1.493, 1.605, 20.694], [-0.044, 3.411, 20.408], [8.237, 8.676, 18.636], [6.383, 5.114, 20.755], [4.266, 10.37, 24.012], [9.832, 0.536, 15.236], [3.132, 3.957, 17.009], [1.672, 7.009, 18.943], [5.422, 10.374, 16.772], [1.683, 1.621, 22.905], [9.519, 6.871, 24.008], [4.261, 8.416, 20.385], [5.563, 5.12, 24.381], [9.407, 1.746, 20.486], [4.266, 6.869, 24.011], [5.518, 3.37, 22.427], [2.532, 1.758, 18.797], [6.274, 3.393, 18.338], [9.448, 6.895, 18.481], [3.121, 8.62, 24.433], [1.432, 8.736, 20.826], [0.314, 1.622, 24.376], [9.5, 5.12, 20.456], [6.462, 9.95, 18.527], [3.726, 0.283, 19.657], [5.517, 10.232, 20.308], [2.794, 10.371, 22.622], [8.043, 10.372, 22.625], [5.562, 8.62, 24.386], [1.309, 8.571, 16.799], [10.38, 6.964, 16.71], [7.227, 0.784, 16.21], [6.794, 8.575, 20.755], [5.982, 1.502, 12.051], [4.051, 4.672, 11.36], [5.024, 3.364, 16.856], [3.427, 1.285, 12.354], [2.972, 8.72, 15.608], [8.527, 1.715, 15.379], [9.429, 8.669, 20.289], [1.311, 3.467, 16.016], [1.587, 8.922, 14.228], [5.979, 2.845, 15.234], [6.598, 7.242, 18.486], [5.253, 6.91, 16.996], [9.363, 3.016, 16.198], [6.785, 4.432, 12.286], [6.22, 2.923, 13.337], [9.753, 6.475, 14.908], [1.189, 3.396, 18.803], [9.228, 8.703, 16.784], [5.803, 5.356, 16.416], [4.865, 6.33, 11.78], [9.324, 10.505, 18.49], [8.116, 2.229, 13.728]]}, "run_times": ["melt and quench of 2 cells with the learned potential PET-MAD, 64 runs (170 atoms): 3,435 to 5,877 s each on 4 vCPUs (AMD EPYC, Intel Xeon).", "r²SCAN relaxation, 128 runs (170 atoms): 149 to 1,060 s each on 16 vCPUs (AMD EPYC, Intel Xeon).", "HSE06 single point, 3 runs (170 atoms): 478 to 799 s each on 16 vCPUs (AMD EPYC, Intel Xeon)."]}